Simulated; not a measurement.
{"formula": "C15H12CrN2O2S2", "space_group": "P-1", "property": "Bader charges", "method": {"name": "r²SCAN+rVV10, with Bader's analysis of the density", "program": "our DFT code", "known_error": "In our tests on over 100 crystals, our DFT code's and VASP's mean charges of an element differed by 0.01 e in the median, and by about 0.3 e at most, in perchlorates, where our DFT code's match a calculation with all the electrons."}, "notes": ["Sites are numbered by element in the order of the structure's list, and are given only where an element's atoms differ by 0.05 e or more.", "A Bader charge is not an oxidation state: in a salt it's usually smaller, and in an alloy it also counts how the atoms share the space.", "Our own script averages the atoms' charges, and gives any maximum of the density on a bond between two like atoms of a non-metal or metalloid to those atoms.", "The remaining notes are on the crystal's structure and ground state.", "In a crystal of molecules, the gap in r²SCAN+rVV10 was typically 35 to 45% narrower than by G₀W₀ in our tests."], "structure": {"cell": {"a": 7.618, "b": 9.679, "c": 11.526, "alpha": 67.3, "beta": 85.83, "gamma": 67.87}, "sites": [["N", "2i", 0.0101, 0.1194, 0.3624], ["N", "2i", 0.0387, 0.7685, 0.8588], ["H", "2i", 0.0347, 0.5371, 0.2809], ["H", "2i", 0.1293, 0.2232, 0.9426], ["H", "2i", 0.1446, 0.4067, 0.0409], ["H", "2i", 0.1661, 0.3848, 0.5355], ["H", "2i", 0.2739, 0.1572, 0.4408], ["H", "2i", 0.291, 0.5672, 0.73], ["H", "2i", 0.3533, 0.5507, 0.0346], ["H", "2i", 0.4307, -0.0011, 0.8967], ["H", "2i", 0.4541, 0.0968, 0.6469], ["H", "2i", 0.426, 0.4001, 0.8659], ["H", "2i", 0.4814, 0.407, 0.7126], ["H", "2i", 0.4866, 0.3011, 0.4335], ["Cr", "2i", 0.0683, 0.1365, 0.7371], ["C", "2i", 0.0553, 0.1984, 0.2484], ["C", "2i", 0.0889, 0.3545, 0.7326], ["C", "2i", 0.1213, 0.874, 0.1596], ["C", "2i", 0.1327, 0.7522, 0.3827], ["C", "2i", 0.1766, 0.2284, 0.8508], ["C", "2i", 0.1944, 0.3131, 0.6356], ["C", "2i", 0.1964, 0.2709, 0.2415], ["C", "2i", 0.221, 0.3816, 0.127], ["C", "2i", 0.2944, 0.242, 0.3519], ["C", "2i", 0.3357, 0.1106, 0.8265], ["C", "2i", 0.3466, 0.1619, 0.6939], ["C", "2i", 0.3381, 0.4632, 0.1239], ["C", "2i", 0.4115, 0.3236, 0.3477], ["C", "2i", 0.4342, 0.4796, 0.7699], ["C", "2i", 0.4356, 0.4359, 0.2335], ["O", "2i", 0.2442, 0.8804, 0.0947], ["O", "2i", 0.2642, 0.6786, 0.4556], ["S", "2i", 0.1526, 0.9522, 0.6381], ["S", "2i", 0.1929, 0.8537, 0.8388]], "relaxed_in": "r²SCAN+rVV10", "starting_structure": "a measured one from the Crystallography Open Database"}, "values": {"mean_charges_e": {"N": -1.36, "H": 0.07, "Cr": 1.18, "C": 0.13, "O": -1.22, "S": 0.6}, "charges_of_unlike_sites_e": {"H1": 0.1, "H2": 0.12, "H3": 0.08, "H4": 0.09, "H5": 0.06, "H6": 0.04, "H7": 0.05, "H8": 0.1, "H9": 0.09, "H10": 0.02, "H11": 0.05, "H12": 0.07, "C1": 1.14, "C2": -0.15, "C3": 0.86, "C4": 0.88, "C5": -0.14, "C6": -0.15, "C7": -0.02, "C8": -0.04, "C9": -0.06, "C10": -0.14, "C11": -0.17, "C12": -0.04, "C13": -0.05, "C14": -0.01, "C15": -0.01}, "mean_basin_volumes_Å3": {"N": 15.9, "H": 6.5, "Cr": 8.6, "C": 10.5, "O": 20.3, "S": 19.4}}, "ground_state": {"method": "r²SCAN+rVV10", "program": "our DFT code", "energy_above_hull_meV_per_atom": 306, "magnetic_order": "none"}, "notes_on_the_results": {"notes": ["The remaining notes are on the crystal's structure and ground state.", "Its volume ends 5% smaller than in the measured structure from which it began. The calculation leaves out thermal and zero-point expansion."]}, "run_times": {"this_property": ["Our DFT code, r²SCAN+rVV10 single point with Bader charges (68 atoms, 60 k-points): 93 s on 16 vCPUs (Intel Xeon)."]}}